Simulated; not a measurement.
{"formula": "La5Sn2NTe", "space_group": "P4/mmm", "property": "plasma frequency and Fermi velocity", "method": {"name": "r²SCAN+rVV10", "program": "The DFT code and BoltzTraP2 26.3.1", "known_error": "In our tests on 28 metals, its plasma frequencies missed the measured ones by 13% in the median and were mostly too high, most of all in the magnets Fe and FeSn, at 1.7 and 2.6 times the measured."}, "notes": ["BoltzTraP2 interpolated the bands from 192 irreducible k-points. The sums over the Fermi surface are at 300 K, without spin–orbit coupling. The plasma frequency is Drude's, unscreened. All electrons are taken to have one mean free path λ, which isn't calculated. Correlations that make electrons heavier are left out.", "These are the figures of the magnetic order that is given, and can change much with that order."], "caution": "The crystal's structure or ground state is in some doubt; see the notes after the results.", "values": {"plasma_frequency_eV": 2.15, "rms_fermi_velocity_1e5_m_per_s": 2.55, "resistivity_times_mean_free_path_1e-16_ohm_m2": 28.9, "lowest_plasma_frequency_eV": 1.55, "highest_plasma_frequency_eV": 2.4, "resistivity_times_mean_free_path_along_best_axis_1e-16_ohm_m2": 24.1, "resistivity_times_mean_free_path_along_worst_axis_1e-16_ohm_m2": 48.0, "spin_polarisation_of_current_percent": -2}, "structure": {"cell": {"a": 4.871, "c": 11.864}, "sites": [["La", "1a", 0, 0, 0], ["La", "2e", 0, 0.5, 0.5], ["La", "2h", 0.5, 0.5, 0.2636], ["Sn", "2g", 0, 0, 0.2875], ["N", "1d", 0.5, 0.5, 0.5], ["Te", "1c", 0.5, 0.5, 0]], "relaxed_in": "r²SCAN+rVV10", "starting_structure": "a calculated one from the Alexandria database"}, "ground_state": {"method": "r²SCAN+rVV10", "program": "dft", "energy_above_hull_meV_per_atom": 75, "magnetic_order": "ferromagnetic", "kind_of_order_is_decided_in_this_method": false}, "notes_on_the_results": {"notes": ["The plasma frequency is 2.40 eV in the ab plane and 1.55 along c, with a root mean square of 2.15.", "The resistivity times λ is 24.1 × 10⁻¹⁶ Ω m² in the ab plane and 48.0 along c, with a harmonic mean of 28.9.", "The mean plasma frequency is 1.51 eV for the majority spin and 1.53 eV for the minority spin, which add in squares. In these sums the two spins have 0.47 and 0.38 states per eV and atom, with root-mean-square velocities of 2.41 and 2.71 × 10⁵ m/s. With one relaxation time, the current's spin polarisation is 2%, in favour of the minority spin.", "The remaining notes are on the crystal's structure and ground state.", "The magnetic order is undecided, since the lowest states are too close to rank with confidence. DFT often gives a metal weak moments that the real one lacks, so this one's may not be real."]}, "run_times": {"this_property": ["r²SCAN+rVV10 single point with band energies, 5 runs (9 atoms, 294 k-points, spin-polarised): from 21 s (bands at 40 k-points) to 39 s (bands at 320 k-points) on 16 vCPUs (AMD EPYC), summing to 2.5 min.", "BoltzTraP2, band interpolation and Boltzmann transport, 3 runs (9 atoms, 16 bands): from 3 s (40 irreducible k-points) to 4 s (84 irreducible k-points) on 4 vCPUs (AMD EPYC), summing to 10 s.", "Together these used 41 vCPU-minutes."]}}